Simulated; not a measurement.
{"formula": "Ti6MnIr5", "space_group": "Cmmm", "property": "Bader charges", "method": {"name": "r²SCAN, with Bader's analysis of the density", "program": "our DFT code", "known_error": "In our tests on over 100 crystals, our DFT code's and VASP's mean charges of an element differed by 0.01 e in the median, and by about 0.3 e at most, in perchlorates, where our DFT code's match a calculation with all the electrons."}, "notes": ["Sites are numbered by element in the order of the structure's list, and are given only where an element's atoms differ by 0.05 e or more.", "A Bader charge is not an oxidation state: in a salt it's usually smaller, and in an alloy it also counts how the atoms share the space.", "Our own script averages the atoms' charges, and gives any maximum of the density on a bond between two like atoms of a non-metal or metalloid to those atoms.", "Electrons between the atoms, as in an electride, count as an atom's unless the density has a maximum there.", "The values leave out spin–orbit coupling.", "The remaining notes are on the crystal's structure and ground state.", "r²SCAN can give a metal moments that are too large, or that the real one lacks, and can choose the wrong order."], "caution": "The crystal's structure or ground state is in some doubt; see the notes after the results.", "structure": {"cell": {"a": 4.202, "b": 12.622, "c": 6.603}, "sites": [["Ti", "4k", 0, 0, 0.2394], ["Ti", "8n", 0, 0.3356, 0.2455], ["Mn", "2b", 0.5, 0, 0], ["Ir", "2c", 0.5, 0, 0.5], ["Ir", "4i", 0, 0.1666, 0], ["Ir", "4j", 0, 0.1671, 0.5]], "relaxed_in": "r²SCAN", "starting_structure": "a calculated one from the Alexandria database"}, "values": {"mean_charges_e": {"Ti": 1.5, "Mn": -0.49, "Ir": -1.7}, "charges_of_unlike_sites_e": {"Ir1": -1.7, "Ir2": -1.9, "Ir3": -1.49}, "mean_basin_volumes_Å3": {"Ti": 9.0, "Mn": 14.4, "Ir": 21.3}}, "ground_state": {"method": "r²SCAN", "program": "our DFT code", "energy_above_hull_meV_per_atom": 43, "magnetic_order": "antiferromagnetic", "kind_of_order_is_decided_in_this_method": false}, "notes_on_the_results": {"notes": ["The remaining notes are on the crystal's structure and ground state.", "The magnetic order is undecided, since the lowest states are too close to rank with confidence."]}, "run_times": {"this_property": ["Our DFT code, r²SCAN single point with Bader charges (24 atoms, 240 k-points, spin-polarised): 2.6 min on 16 vCPUs (AMD EPYC)."]}}